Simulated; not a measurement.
{"title": "On fluorinated wurtzite ZnO(10-10), with 11.9 F per nm², AlCl(CH₃)₂ hands one Cl to one Zn atom that has 1 already, and leaves with one of the surface's halogen atoms", "sort": "barrier of a ligand exchange", "process": "A model of a step in thermal atomic layer etching. Materials and reagents are varied systematically, so this pair needn't be a known or workable etch.", "equation": "F* + AlCl(CH₃)₂ → Cl* + AlF(CH₃)₂", "notation": "A star marks what is bound to the surface. Each gas is the one written molecule, though some would condense or form dimers, as those of Al and Ga do strongly.", "surface": "fluorinated wurtzite ZnO(10-10), with 11.9 F per nm². The reacting atom is one of the top Zn atoms, chosen for its bonds to F. Before any exchange it has 4 F and 1 O as neighbours, of which no F is terminal. Only paths that hand the ligand to that atom were searched. It already carries 1 Cl in place of as many of the surface's F, in the lowest form that a search with the potential and DFT's relaxations found.", "series": [{"series": "On fluorides and fluorinated surfaces, AlCl(CH₃)₂ hands one Cl to a metal atom that has 1 already, and leaves with one of the surface's halogen atoms", "what_changes": "the surface", "here": "fluorinated wurtzite ZnO(10-10), with 11.9 F per nm²"}, {"series": "On fluorinated wurtzite ZnO(10-10), with 11.9 F per nm², a reagent hands one Cl to one Zn atom that has 1 already, and leaves with one of the surface's halogen atoms", "what_changes": "the reagent", "here": "AlCl(CH₃)₂"}, {"series": "On fluorinated wurtzite ZnO(10-10), with 11.9 F per nm², AlCl(CH₃)₂ hands one Cl after another to one Zn atom", "what_changes": "the number that the atom has already", "here": 1}], "method": {"slab": "The slab was cut from the bulk crystal, with 4 bilayers, of which the lowest 2 are held. Some of the top layer's O were each exchanged for two F, at places that were sought with the learned potential PET-MAD and ranked in r²SCAN+rVV10. That layer is an oxyfluoride, with about a quarter of the F below the surface. Its back has the same ending, which is held too. For this record DFT relaxed all but the 72 held atoms of the slab's 144 (Zn₆₄O₄₈ClF₃₁), in a periodic cell of 12.23 by 12.23 Å at 116° (1.34 nm²) that is 30 Å high.", "dft": "Plane-wave PAW DFT, with a cutoff of 570 eV (around which the plane waves fade out), the Γ point alone, Gaussian smearing of 0.02 eV and a dipole correction. Each gas is one molecule in a box, at the same cutoff. Structures were converged on r²SCAN+rVV10's own forces, to 0.03 eV/Å unless a doubt says otherwise, by our optimiser, in which a learned potential only chooses the next point. Each energy is then a single point with a search for lower electronic states, magnetic ones included. The values in HSE06-D3(BJ), rev-vdW-DF2 and RPBE are such single points on r²SCAN+rVV10's structures, and not those methods' own minima or saddles. RPBE has no dispersion term, so can put a state that dispersion binds, as it does a large adsorbed molecule, far too high.", "search": "Paths were searched with the potential PET-MAD (PET-MAD-S 1.6, learned from r²SCAN without spin), with D3(BJ) added. From 16 choices of reacting atoms it relaxed 208 poses with the bonds half made, tried to climb from 40 of them to saddles, and drove the bonds from 20 other starts, and found 25 paths, repeats included. The choices were of these sorts: Al goes to a bridging F of the same Zn atom; Al goes to a bridging F that isn't bonded to that Zn atom. 4 of the lowest paths were then tried in DFT. The record gives one that runs downhill from the gas if there is one, and otherwise the lowest, preferring those without side reactions. Each saddle has a negative curvature in DFT, and was followed down on both sides. A lower path, or another reaction altogether, may exist. Any barrier between the gas and the path's start wasn't searched for in DFT. Where a path's products lie above its saddle, it was ranked mostly by their energy in the potential. The potential also searched for deeper bound states, from about 30 starts in which the ligand had already passed.", "zero_point_terms": "They are harmonic, from the vibrations of 17 atoms at and around the reacting bonds, with all the others held.", "warnings": "The optimiser's points go through the program's interface for dynamics, which can warn of a trajectory's energy whenever the search jumps to an unrelated structure. A real change of electronic state at a given structure shows against its single point, and is then listed as a doubt."}, "known_errors": ["This sort missed our check against the temperatures at which chlorosilanes begin to exchange Cl for F on fluoride powders, which tests only an order. Over 14 cases, the path's highest point over the free reagent in r²SCAN+rVV10 put 16 of 22 like pairs (73%) in the measured order, where the mark was 75% and chance gives 50%. No other reagent or sort of surface was tested. Si(CH₃)₄, which doesn't react, lay above SiCl₄ on 5 of the 5 fluorides that have both values, where the mark was 5 of 6. No single step's measured barrier was found.", "A search with twice the effort and another seed led DFT to a highest saddle or a product over 0.1 eV lower in 8 of 28 repeated cases (by up to 1.19 eV), and to another sort of outcome in 3. On bare oxides alone, it found a lower one in 4 of 7. A finer k-mesh changed 14 cases' energies by 0.003 eV on average (0.4% of their mean size), and by at most 0.01.", "Molecules and crystals passed our check of the changes between like cases, against measured or tabulated enthalpies, which include the vibrations that these energies lack. r²SCAN+rVV10's mean errors, with their shares of the enthalpies' mean size, were 0.17 eV (5%) for 19 sublimations of halides, 0.10 eV (9%) for 13 gaseous dimers and adducts, 0.31 eV (33%) for 9 gas reactions that each exchange two to four F for Cl (half of it from InF₃ alone) and 0.33 eV (35%) for 4 reactions that form gaseous acetylacetonates. In the first two groups its values mostly lie above the enthalpies. On r²SCAN+rVV10's structures the four shares were 4, 8, 50 and 52% in HSE06-D3(BJ); 11, 10, 39 and 46% in rev-vdW-DF2; 43, 42, 41 and 53% in RPBE; 4, 5, 35 and 24% in ωB97M-V.", "Energies are electronic ones, extrapolated to no smearing, with no zero-point, thermal or entropy terms and no spin–orbit coupling. They hold for this slab and coverage, and the slab's size wasn't varied for this case."], "doubts": ["Some of these results are doubtful; see the notes after them."], "reacting_bonds": {"site_and_mechanism": "Al goes to a bridging F of the same Zn atom", "bonds_to_form": ["Cl146–Zn130", "Al145–F143"], "bonds_to_break": ["Al145–Cl146"], "bonds_free_to_break_or_stay": ["F143–Zn130"]}, "outcome": "One saddle was found on the path. This path's largest rise is from the path's end to the products apart. Off this path, a larger rise is the leaving molecule's desorption (with any later settling of the surface), after the exchange, from the most strongly bound state that a separate search found.", "values": [{"quantity": "barrier", "definition": "The energy of the saddle less that of the adsorbed complex. The path itself starts 0.14 eV above the latter, and no barrier between those two was calculated.", "eV": {"r²SCAN+rVV10": 0.14, "HSE06-D3(BJ)": 0.17, "rev-vdW-DF2": 0.14, "RPBE": 0.19}, "agreement": "The slab's 3 methods with dispersion span 0.03 eV, or 21% of r²SCAN+rVV10's value.", "zero_point_term_to_add_eV": {"r²SCAN+rVV10": -0.02}}, {"quantity": "saddle's energy from the gas", "definition": "The energy of the saddle less that of the reactants apart. It's negative where the saddle lies below the gas's level.", "eV": {"r²SCAN+rVV10": -1.88, "HSE06-D3(BJ)": -1.78, "rev-vdW-DF2": -1.52, "RPBE": -0.3}, "agreement": "The slab's 3 methods with dispersion agree on the sign, and span 0.36 eV, or 19% of r²SCAN+rVV10's value. RPBE, without dispersion, has the same sign as r²SCAN+rVV10.", "zero_point_term_to_add_eV": {"r²SCAN+rVV10": 0.04}}, {"quantity": "reverse barrier", "definition": "The energy of the saddle less that of the path's end.", "eV": {"r²SCAN+rVV10": 0.53, "HSE06-D3(BJ)": 0.53, "rev-vdW-DF2": 0.5, "RPBE": 0.51}, "agreement": "The slab's 3 methods with dispersion span 0.03 eV, or 6% of r²SCAN+rVV10's value.", "zero_point_term_to_add_eV": {"r²SCAN+rVV10": 0.0}}, {"quantity": "largest rise", "definition": "Each method's own largest rise from one state to a later one, between the reactants and the products, among the path's states that it calculated. In r²SCAN+rVV10 it's from the path's end to the products apart.", "eV": {"r²SCAN+rVV10": 1.76, "HSE06-D3(BJ)": 1.61, "rev-vdW-DF2": 1.36, "RPBE": 0.3}, "agreement": "The slab's 3 methods with dispersion span 0.40 eV, or 23% of r²SCAN+rVV10's value.", "zero_point_term_to_add_eV": {"r²SCAN+rVV10": -0.04}}, {"quantity": "adsorption energy", "definition": "The energy of the adsorbed complex less that of the reactants apart. It's negative where the gas binds. That state is a chemically bound adduct, with Al145–F143 formed. Only places near the reacting sites were searched.", "eV": {"r²SCAN+rVV10": -2.02, "HSE06-D3(BJ)": -1.94, "rev-vdW-DF2": -1.66, "RPBE": -0.49}, "agreement": "The slab's 3 methods with dispersion agree on the sign, and span 0.36 eV, or 18% of r²SCAN+rVV10's value. RPBE, without dispersion, has the same sign as r²SCAN+rVV10.", "zero_point_term_to_add_eV": {"r²SCAN+rVV10": 0.05}}, {"quantity": "reaction energy", "definition": "The energy of the products apart less that of the reactants apart. It's negative where the step releases energy. The surface after was relaxed from this path's end, and may not be in its lowest form.", "eV": {"r²SCAN+rVV10": -0.65, "HSE06-D3(BJ)": -0.7, "rev-vdW-DF2": -0.67, "RPBE": -0.51}, "agreement": "The slab's 3 methods with dispersion agree on the sign, and span 0.05 eV, or 8% of r²SCAN+rVV10's value. RPBE, without dispersion, has the same sign as r²SCAN+rVV10.", "zero_point_term_to_add_eV": {"r²SCAN+rVV10": 0.0}}, {"quantity": "reaction energy before anything leaves", "definition": "The energy of the path's end less that of the reactants apart.", "eV": {"r²SCAN+rVV10": -2.41, "HSE06-D3(BJ)": -2.31, "rev-vdW-DF2": -2.03, "RPBE": -0.81}, "agreement": "The slab's 3 methods with dispersion agree on the sign, and span 0.38 eV, or 16% of r²SCAN+rVV10's value. RPBE, without dispersion, has the same sign as r²SCAN+rVV10.", "zero_point_term_to_add_eV": {"r²SCAN+rVV10": 0.04}}, {"quantity": "desorption energy of what leaves", "definition": "The energy of the products apart less that of the path's end. It includes the surface's relaxation afterwards, and no barrier to it was searched for.", "eV": {"r²SCAN+rVV10": 1.76, "HSE06-D3(BJ)": 1.61, "rev-vdW-DF2": 1.36, "RPBE": 0.3}, "agreement": "The slab's 3 methods with dispersion agree on the sign, and span 0.40 eV, or 23% of r²SCAN+rVV10's value. RPBE, without dispersion, has the same sign as r²SCAN+rVV10.", "zero_point_term_to_add_eV": {"r²SCAN+rVV10": -0.04}}, {"quantity": "energy of the deepest bound state that a separate search found", "definition": "From the reactants apart. The potential proposed it, and DFT relaxed it. The way into it wasn't calculated. In it the exchange is done, and the molecule that is to leave is still adsorbed. It has the bonds Zn128–F143 2.12, Zn130–Cl146 2.31, Zn132–Cl146 2.27, F140–Al145 1.85, F143–Al145 1.78, Al145–C147 1.94 and Al145–C151 1.94 Å.", "eV": {"r²SCAN+rVV10": -2.58, "HSE06-D3(BJ)": -2.46, "rev-vdW-DF2": -2.17, "RPBE": -0.96}, "agreement": "The slab's 3 methods with dispersion agree on the sign, and span 0.41 eV, or 16% of r²SCAN+rVV10's value. RPBE, without dispersion, has the same sign as r²SCAN+rVV10."}, {"quantity": "rise from that state", "definition": "The energy of the leaving gas and the surface after the step, less that state's. It is the leaving molecule's desorption (with any later settling of the surface), after the exchange, from the most strongly bound state that a separate search found. It matters only if the molecule reaches that state. The other values count from the path's own states.", "eV": {"r²SCAN+rVV10": 1.92, "HSE06-D3(BJ)": 1.76, "rev-vdW-DF2": 1.5, "RPBE": 0.45}, "agreement": "The slab's 3 methods with dispersion span 0.42 eV, or 22% of r²SCAN+rVV10's value."}], "rate_constants": {"about": "log₁₀ of rates in s⁻¹ over one saddle at one site, by harmonic transition-state theory. Each takes its method's energies, and r²SCAN+rVV10's quantum vibrations of the atoms that the zero-point terms cover, with those under 50 cm⁻¹ raised to that. The spread is that of the methods with dispersion. It isn't the whole error, since tunnelling, other paths, anharmonic motion and the other atoms' entropy are left out. None is given where a barrier is too low for the theory, or from a molecule that the method binds by under 3kT. They haven't been checked against measurements, and aren't rates of growth or etching.", "tables": [{"of": "From the adsorbed complex over the saddle. The molecule can desorb instead, so this doesn't rank gases by how readily they react. The products lie above this saddle, so the whole step can be far slower.", "rates": [{"celsius": 150, "log10_per_second": {"r²SCAN+rVV10": 10.9, "HSE06-D3(BJ)": 10.7, "rev-vdW-DF2": 11.0, "RPBE": 10.4}, "spread_in_decades": 0.3}, {"celsius": 250, "log10_per_second": {"r²SCAN+rVV10": 11.3, "HSE06-D3(BJ)": 11.0, "rev-vdW-DF2": 11.3, "RPBE": 10.8}, "spread_in_decades": 0.3}, {"celsius": 350, "log10_per_second": {"r²SCAN+rVV10": 11.5, "HSE06-D3(BJ)": 11.3, "rev-vdW-DF2": 11.5, "RPBE": 11.1}, "spread_in_decades": 0.2}]}, {"of": "Backwards from the path's end over the saddle. The molecule can desorb instead, so this doesn't rank gases by how readily they react.", "rates": [{"celsius": 150, "log10_per_second": {"r²SCAN+rVV10": 6.0, "HSE06-D3(BJ)": 6.0, "rev-vdW-DF2": 6.3, "RPBE": 6.3}, "spread_in_decades": 0.3}, {"celsius": 250, "log10_per_second": {"r²SCAN+rVV10": 7.2, "HSE06-D3(BJ)": 7.2, "rev-vdW-DF2": 7.5, "RPBE": 7.5}, "spread_in_decades": 0.3}, {"celsius": 350, "log10_per_second": {"r²SCAN+rVV10": 8.0, "HSE06-D3(BJ)": 8.1, "rev-vdW-DF2": 8.3, "RPBE": 8.3}, "spread_in_decades": 0.3}]}]}, "notes": ["The potential also found a route to the products apart with no saddle, whose top it puts at -0.8 eV, so the gas may be able to leave without crossing this one.", "The bond Al145–F143 is already made at the path's start, so the reagent is chemically bound there, and any barrier to that bond's forming is unknown."], "states": {"about": "All of these are r²SCAN+rVV10's, unless a key names another method. An atom's number is its place in the cell, and a bonded neighbour is any atom within about 1.3 times the sum of the covalent radii, which at a saddle can be a mere contact. Energies count from the surface before the step, with any arriving gas far away. An imaginary wavenumber is from DFT's curvature along a direction that the optimiser's model gave, so its size is a lower limit. A slab's gap and edges are those of the whole thin slab at its k-points, surface states and underside included, so they aren't the material's own. Where a molecule has no bound empty level, its LUMO is a state of its box. The dipole is the whole cell's, and is positive where its positive end is on top.", "in_order": [{"state": "the surface before the step", "is": "a minimum", "lengths_Å": {"F143–Zn130": 1.94}, "bonded_neighbours_Å": {"Zn130": "F143 1.94, F121 2.07, F138 2.28, O116 1.99, Cl144 2.27", "F143": "Zn132 1.92, Zn130 1.94"}, "bader_charges_e": {"Zn130": 1.37, "F143": -0.74}, "gap_eV": {"r²SCAN+rVV10": 1.79, "HSE06-D3(BJ)": 3.06}, "band_edges_from_the_vacuum_eV": {"r²SCAN+rVV10": {"highest_filled": -7.93, "lowest_empty": -6.14}, "HSE06-D3(BJ)": {"highest_filled": -8.87, "lowest_empty": -5.81}}, "dipole_e_Å": -0.05}, {"state": "the arriving gas", "is": "a molecule of AlC₂H₆Cl", "lengths_Å": {"Al145–Cl146": 2.11}, "bonded_neighbours_Å": {"Al145": "C151 1.94, C147 1.94, Cl146 2.11", "Cl146": "Al145 2.11"}, "bader_charges_e": {"Al145": 2.36, "Cl146": -0.85}, "homo_lumo_gap_eV": {"r²SCAN+rVV10": 5.82, "HSE06-D3(BJ)": 6.49}}, {"state": "the adsorbed complex", "is": "a minimum off the path, the lowest that was found with the gas whole, which may lie at another site", "energy_eV": -2.02, "lengths_Å": {"Al145–Cl146": 2.48, "Al145–F143": 1.76, "Cl146–Zn132": 2.38}, "bonded_neighbours_Å": {"Zn132": "O124 1.89, O116 2.03, F137 1.93, Cl146 2.38", "F143": "Al145 1.76, Zn131 2.18", "Al145": "F143 1.76, C147 1.93, C151 1.94, Cl146 2.48", "Cl146": "Zn132 2.38, Zn130 2.44, Al145 2.48"}, "bader_charges_e": {"Zn132": 1.35, "F143": -0.88, "Al145": 2.42, "Cl146": -0.69, "sum over the atoms from the gas": 0.23}, "gap_eV": {"r²SCAN+rVV10": 1.18, "HSE06-D3(BJ)": 2.14}, "dipole_e_Å": 0.18, "other_bonds_since_the_reactants": "Zn131–F143 and Zn132–Cl146 formed, and Zn132–F143 parted"}, {"state": "the path's start", "is": "a minimum", "energy_eV": -1.88, "lengths_Å": {"Cl146–Zn130": 2.51, "Al145–F143": 1.76, "Al145–Cl146": 2.47, "F143–Zn130": 2.29}, "other_bonds_since_the_reactants": "Zn112–F143 and Zn132–Cl146 formed, and Zn132–F143 parted"}, {"state": "the saddle", "is": "a saddle", "energy_eV": -1.88, "lengths_Å": {"Cl146–Zn130": 2.48, "Al145–F143": 1.75, "Al145–Cl146": 2.57, "F143–Zn130": 2.3}, "angles_deg": {"Al145–Cl146–Zn130": 86, "F143–Zn130–Cl146": 73, "Cl146–Al145–F143": 80, "Zn130–F143–Al145": 117}, "imaginary_wavenumber_per_cm": 47, "bonded_neighbours_Å": {"Zn130": "O116 1.99, F121 2.12, F138 2.25, F143 2.30, Cl144 2.28, Cl146 2.48", "F143": "Al145 1.75, Zn112 2.23, Zn130 2.30", "Al145": "F143 1.75, C151 1.94, C147 1.94, Cl146 2.57", "Cl146": "Zn132 2.34, Zn130 2.48, Al145 2.57"}, "bader_charges_e": {"Zn130": 1.35, "F143": -0.89, "Al145": 2.42, "Cl146": -0.68}, "gap_eV": {"r²SCAN+rVV10": 1.2, "HSE06-D3(BJ)": 2.16}, "dipole_e_Å": 0.19, "other_bonds_since_the_reactants": "Zn112–F143 and Zn132–Cl146 formed, and Zn132–F143 parted"}, {"state": "the path's end", "is": "a minimum", "energy_eV": -2.41, "lengths_Å": {"Cl146–Zn130": 2.31, "Al145–F143": 1.78, "Al145–Cl146": 3.89, "F143–Zn130": 2.26}, "bonded_neighbours_Å": {"Zn130": "O116 2.01, F121 2.20, F143 2.26, Cl144 2.30, Cl146 2.31", "F143": "Al145 1.78, Zn112 2.22, Zn130 2.26", "Al145": "F143 1.78, F142 1.85, C151 1.94, C147 1.94", "Cl146": "Zn132 2.28, Zn130 2.31"}, "bader_charges_e": {"Zn130": 1.33, "F143": -0.88, "Al145": 2.47, "Cl146": -0.59}, "gap_eV": {"r²SCAN+rVV10": 0.83, "HSE06-D3(BJ)": 1.79}, "dipole_e_Å": 0.06, "other_bonds_since_the_reactants": "Zn112–F143, Zn132–Cl146 and F142–Al145 formed, and Zn132–F143 parted"}, {"state": "the surface after the step", "is": "a minimum", "lengths_Å": {"Cl146–Zn130": 2.31}, "bonded_neighbours_Å": {"Zn130": "O116 1.99, F121 2.07, F138 2.25, Cl144 2.30, Cl146 2.31", "Cl146": "Zn132 2.26, Zn130 2.31"}, "bader_charges_e": {"Zn130": 1.31, "Cl146": -0.58}, "gap_eV": {"r²SCAN+rVV10": 1.78, "HSE06-D3(BJ)": 3.05}, "band_edges_from_the_vacuum_eV": {"r²SCAN+rVV10": {"highest_filled": -7.88, "lowest_empty": -6.1}, "HSE06-D3(BJ)": {"highest_filled": -8.82, "lowest_empty": -5.77}}, "dipole_e_Å": -0.02, "other_bonds_since_the_reactants": "Zn132–Cl146 formed"}, {"state": "the leaving gas", "is": "a molecule of AlC₂H₆F", "lengths_Å": {"Al145–F143": 1.66}, "bonded_neighbours_Å": {"F143": "Al145 1.66", "Al145": "F143 1.66, C147 1.94, C151 1.94"}, "bader_charges_e": {"F143": -0.89, "Al145": 2.41}, "homo_lumo_gap_eV": {"r²SCAN+rVV10": 6.15, "HSE06-D3(BJ)": 6.7}}]}, "structures": {"about": "Positions in Å of the reacting groups and the atoms that hold them, with the vacuum along +z. The minima and saddles are r²SCAN+rVV10's. The slab is periodic in its plane, so two bonded atoms may be printed a cell apart.", "the path's start": "Zn112 -0.98 8.25 16.28; O116 0.67 7.18 16.33; F121 1.81 4.53 16.90; Zn130 0.16 5.70 17.54; Zn132 2.05 7.98 17.59; F138 -1.06 4.84 15.88; F142 -3.31 9.34 18.82; F143 -1.16 7.38 18.38; Cl144 -1.17 4.30 18.75; Al145 -0.73 7.85 20.01; Cl146 1.40 6.72 19.47; C147 -0.25 9.71 20.23; H148 0.38 9.85 21.12; H149 0.29 10.14 19.39; H150 -1.14 10.32 20.40; C151 -1.60 6.73 21.33; H152 -1.55 7.17 22.32; H153 -2.67 6.62 21.08; H154 -1.19 5.72 21.39", "the saddle": "Zn112 -0.97 8.25 16.26; O116 0.68 7.18 16.33; F121 1.81 4.53 16.92; Zn130 0.16 5.71 17.56; Zn132 2.05 7.97 17.62; F138 -1.06 4.84 15.88; F142 -3.21 9.27 18.82; F143 -1.22 7.39 18.30; Cl144 -1.18 4.30 18.76; Al145 -0.93 7.98 19.93; Cl146 1.30 6.77 19.48; C147 -0.30 9.80 20.17; H148 0.34 9.85 21.05; H149 0.28 10.19 19.33; H150 -1.14 10.48 20.35; C151 -1.88 6.89 21.22; H152 -1.89 7.36 22.20; H153 -2.92 6.77 20.91; H154 -1.46 5.89 21.34", "the path's end": "Zn112 -0.91 8.26 16.31; O116 0.71 7.18 16.36; F121 1.80 4.50 16.87; Zn130 0.20 5.76 17.69; Zn132 2.12 7.89 17.72; F138 -1.05 4.81 15.86; F142 -3.07 9.22 18.76; F143 -1.08 7.49 18.39; Cl144 -1.33 4.37 18.71; Al145 -1.79 8.35 19.77; Cl146 1.59 6.46 19.41; C147 -0.59 9.76 20.37; H148 0.07 9.40 21.17; H149 0.06 10.12 19.57; H150 -1.12 10.62 20.78; C151 -2.77 7.06 20.84; H152 -3.44 7.55 21.55; H153 -3.39 6.40 20.23; H154 -2.10 6.42 21.42", "the deeper bound state": "O116 0.61 7.13 16.29; F121 1.82 4.48 16.91; Zn128 8.00 8.39 17.63; Zn130 0.21 5.63 17.54; Zn132 1.97 8.01 17.64; F138 -1.08 4.71 15.89; F140 4.79 11.74 18.75; F143 6.58 9.84 18.28; Cl144 -1.27 4.30 18.74; Al145 5.98 10.70 19.72; Cl146 0.98 6.87 19.33; C147 7.35 11.94 20.34; H148 8.13 11.41 20.88; H149 7.83 12.48 19.52; H150 6.95 12.70 21.02; C151 4.93 9.45 20.76; H152 4.08 9.05 20.19; H153 5.53 8.60 21.07; H154 4.52 9.90 21.66"}, "notes_on_the_results": {"doubts": ["DFT also followed a path whose top lies 0.13 eV lower. It was passed over for a side reaction or for its product, so there may be an easier way."]}, "run_times": ["search for low forms with the learned potential PET-MAD and D3(BJ), 2 runs (144 atoms): 975 to 1,432 s each on 16 vCPUs (AMD EPYC).", "r²SCAN+rVV10 relaxation, with the learned potential PET-MAD choosing the steps, 16 runs (144 to 154 atoms): 44 to 129 s each on 16 vCPUs (AMD EPYC, Intel Xeon).", "r²SCAN+rVV10 single point, with a search for lower electronic states, 19 runs (144 to 154 atoms): 71 to 316 s each on 16 vCPUs (AMD EPYC, Intel Xeon).", "search for a molecule's low forms with the learned potential OrbMol-v2, 2 runs (10 atoms): 18 to 21 s each on 8 vCPUs (AMD EPYC).", "search for the step's paths with the learned potential PET-MAD and D3(BJ) (154 atoms): 3,449 s on 16 vCPUs (Intel Xeon).", "r²SCAN+rVV10 relaxation of a molecule in the DFT code, with the learned potential PET-MAD choosing the steps, 3 runs (10 atoms): 19 to 37 s each on 8 vCPUs (AMD EPYC).", "r²SCAN+rVV10 single point of a molecule in the DFT code, with a search for lower electronic states, 5 runs (10 atoms): 26 to 54 s each on 8 vCPUs (AMD EPYC).", "r²SCAN+rVV10 search for saddles and their ends in the DFT code, with the learned potential PET-MAD choosing the steps (154 atoms): 1,369 s on 16 vCPUs (Intel Xeon).", "rev-vdW-DF2 single point of a molecule in the DFT code, with a search for lower electronic states, 4 runs (10 atoms): 18 to 37 s each on 8 vCPUs (AMD EPYC).", "RPBE single point of a molecule in the DFT code, with a search for lower electronic states, 4 runs (10 atoms): 11 to 20 s each on 8 vCPUs (AMD EPYC).", "HSE06-D3(BJ) single point of a molecule in the DFT code, with a search for lower electronic states, 4 runs (10 atoms): 29 to 43 s each on 8 vCPUs (AMD EPYC).", "rev-vdW-DF2 single point, with a search for lower electronic states, 5 runs (144 to 154 atoms): 48 to 148 s each on 16 vCPUs (AMD EPYC, Intel Xeon).", "RPBE single point, with a search for lower electronic states, 5 runs (144 to 154 atoms): 33 to 67 s each on 16 vCPUs (AMD EPYC).", "HSE06-D3(BJ) single point, with a search for lower electronic states, 3 runs (144 to 154 atoms): 17 to 27 s each on one H100.", "rev-vdW-DF2 single points on 4 structures in the DFT code, with a search for lower electronic states (154 atoms): 382 s on 16 vCPUs (AMD EPYC).", "RPBE single points on 4 structures in the DFT code, with a search for lower electronic states (154 atoms): 331 s on 16 vCPUs (Intel Xeon).", "HSE06-D3(BJ) single points on 4 structures in the DFT code, with a search for lower electronic states (154 atoms): 67 s on one H100.", "r²SCAN+rVV10 force constants by finite differences in the DFT code, 5 runs (144 to 154 atoms): 570 to 2,583 s each on 16 vCPUs (AMD EPYC, Intel Xeon).", "r²SCAN+rVV10 force constants by finite differences in the DFT code, 2 runs (10 atoms): 241 to 300 s each on 8 vCPUs (AMD EPYC).", "search for bound states with the learned potential PET-MAD and D3(BJ) (154 atoms): 338 s on 16 vCPUs (Intel Xeon).", "HSE06-D3(BJ) single point, with a search for lower electronic states, 2 runs (144 atoms): 15 to 18 s each on one H200.", "ωB97M-V single point, with a search for lower electronic states, 3 runs (144 atoms): 29 to 31 s each on one H200.", "r²SCAN+rVV10 relaxation of a molecule in the DFT code, with the learned potential OrbMol-v2 choosing the steps, 2 runs (10 atoms): 19 to 28 s each on 16 vCPUs (AMD EPYC).", "a run of the DFT code that needed more memory, 2 runs (10 atoms): 33 to 49 s each on 8 vCPUs (AMD EPYC).", "ωB97M-V single point of a molecule in the DFT code, with a search for lower electronic states, 2 runs (10 atoms): 17 to 19 s each on one H200."]}